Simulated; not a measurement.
{"what": "The least recoil energy that knocks H off a surface, as in sputtering and in the ion step of plasma atomic layer etching", "surface": "bare Mo(110), then modified (added H: 1 in the cell, or 1.2 per nm²)", "kick": "It's given to the H atom, along the outward normal.", "series": "Other records change the material, its ending, the modifier, its coverage, the kicked atoms or the angle.", "method": "Born–Oppenheimer molecular dynamics in plane-wave PAW DFT, with r²SCAN in VASP, a cutoff of 400 eV and no dipole correction. It has a shifted 2×2 mesh, Gaussian smearing of 0.2 eV, whose free energy it follows, and the PAW files H and Mo.", "search": "The kicked atoms are given one common velocity, and the rest start still, at 0 K. Velocity Verlet moves them on VASP's forces, with no thermostat and a time step that keeps each move under about 0.1 Å. As bonds stretch, the electrons are solved again from spin-polarised starts, and a lower state is taken. A trial near the threshold then goes back to about where that state became the lower. The energy that it still gains is added to the outward motion of the kicked atoms and their ligands. A trial ends once the leading atom has turned back, or has come clear, with whatever it carries, by 2.5 Å more than the covalent radii's sum and at least 4 Å, or by 0.8 Å less once it's over the whole slab and pulled by under 0.2 eV/Å. One that does neither in 1.6 ps or 700 steps, or that nears the slab's next image, counts as not leaving. One that is clear counts as leaving if it has energy to spare. That is its kinetic energy along the normal, less the binding that remains and the numerical drift of the total energy, of which a hot molecule, or one with atoms that weren't kicked, is charged only its rise's share. The binding comes from the slab and the fragment calculated apart, each neutral and as it stands. Kicks are tried until one that takes it off and one that doesn't lie within 6%. That assumes that a stronger kick never does less, which can fail where the atom runs into others or can take them with it. Where that seemed likely, a weaker kick was tried too.", "limits": "This is one site and one direction, and counts only the first flight. What leaves is taken to be neutral, and the electrons stay in their lowest state that was found. Their total spin is free to change, which a real flight may be too quick for, and would then cost more. There are no vibrations, which would spread the threshold, and no spin–orbit coupling, which would lower it for a heavy open-shell atom. It isn't the ion energy at which sputtering begins, since an ion passes on only part of its energy, and that has to be turned outwards.", "check_against_measurements": "Three thresholds in r²SCAN were checked against electron-beam damage. A threshold's largest part is the energy to free an atom, which was checked by 24 elements' cohesive energies, without zero-point or spin–orbit terms. In r²SCAN those are a mean of 0.36 eV (6%) off, and the differences between elements 0.51 eV (25%), of which 94% have the right sign. The three thresholds meet the marks that were set beforehand, but those differences miss theirs, of 20%, so a comparison between elemental solids is rough. Its bonds to other elements weren't checked.", "slab": "Mo₆₀H, over 84 Å². The slab was cut from the bulk crystal, with 5 atomic layers. The lowest 2 are held at the bulk's places. The modified layer is the lowest, in r²SCAN+rVV10 in our DFT code, of those that learned potentials proposed after 6,210 trial structures. A plasma leaves a layer that is less ordered, and often thicker. Its lattice is r²SCAN+rVV10's, from our DFT code. Its free atoms were relaxed in r²SCAN in VASP, to a largest force of 0.03 eV/Å.", "threshold_in_r²SCAN": {"eV": 3.17, "between_eV": [3.088, 3.258], "found": "as the middle of those two kicks, to within 2.7%", "the_H_leaves_just_above_it_as": "H", "ratio_to_the_frozen_removal_energy": 1.01}, "the_kicked_atoms": {"about": "In r²SCAN, before the kick. Bonds are judged by distance, up to 1.25 times the covalent radii's sum, but none is counted between a compound's cations, and only one for an H on a non-metal. Bader's charges scatter by about 0.1 e between like atoms.", "kicked_mass_Da": 1.0, "depth_of_the_H_under_the_highest_atom_Å": 0.0, "bonds_to_the_rest_Å": {"H–Mo": [1.94, 2.04, 2.04]}, "Bader_charges_e": {"the_kicked_H": -0.44, "mean_of_the_atoms_that_hold_it": {"Mo": 0.08}}}, "frozen_removal_energy": {"about": "The energy to take the kicked atoms far away with every atom frozen, theirs and the slab's, as single points on the r²SCAN structure. The slab and the free atoms are each neutral, and each the lowest that a few starting spins led to. The other methods start from r²SCAN's electronic states, and only rVV10 has long-range dispersion. Nothing relaxes, so it's more than a desorption energy.", "eV": {"r²SCAN": 3.15, "r²SCAN+rVV10": 3.19, "PBEsol": 3.24, "RPBE": 2.89}, "the_methods": "agree that it costs energy", "spread_eV": 0.35, "spread_%_of_r²SCAN's": 11.0, "moments_in_r²SCAN_μB": {"free H": 1, "the slab that is left": 0.0}}, "trials_in_r²SCAN": [{"kick_eV": 3.088, "outcome": "the H turned back", "after_fs": 47, "steps_calculated": 43, "highest_rise_Å": 2.66, "gained_by_changes_of_spin_state_eV": 0.02, "drift_of_the_total_energy_%_of_the_kick": -0.4}, {"kick_eV": 3.258, "outcome": "H leaves", "after_fs": 22, "steps_calculated": 34, "highest_rise_Å": 2.7, "kinetic_energy_along_the_normal_eV": 0.17, "binding_that_remains_eV": 0.1, "spare_eV": 0.08, "gained_by_changes_of_spin_state_eV": 0.03, "drift_of_the_total_energy_%_of_the_kick": -0.3}, {"kick_eV": 4.71, "outcome": "H leaves", "after_fs": 12, "steps_calculated": 35, "highest_rise_Å": 2.76, "kinetic_energy_along_the_normal_eV": 1.62, "binding_that_remains_eV": 0.08, "spare_eV": 1.55, "gained_by_changes_of_spin_state_eV": 0.01, "drift_of_the_total_energy_%_of_the_kick": -0.2}], "the_slowest_flight_that_left": {"about": "In r²SCAN, after the kick of 3.258 eV. The rise, the kinetic energy and the pull are along the normal, for the centre of mass of the kicked atoms with any ligands that hung on them, less any that have broken away. Their moment is that within the PAW spheres, which hold only part of it.", "columns": ["fs", "rise_Å", "kinetic_energy_eV", "the_cell's_potential_energy_eV", "pull_back_eV_per_Å", "moment_μB"], "rows": [[2.21, 0.54, 2.76, 0.5, 1.62, 0.0], [4.76, 1.07, 1.78, 1.47, 1.91, 0.0], [7.48, 1.5, 0.99, 2.25, 1.68, 0.0], [12.16, 2.02, 0.43, 2.8, 0.65, 0.3], [18.98, 2.53, 0.21, 3.02, 0.27, 0.35]], "hardest_pull_eV_per_Å": 1.93, "at_a_rise_of_Å": 0.98, "as_H_comes_clear": {"angle_from_the_normal_deg": 17, "kinetic_energy_of_its_sideways_motion_eV": 0.02, "kinetic_energy_of_the_slab_eV": 0.01, "largest_move_of_an_atom_of_the_slab_Å": 0.01}}, "least_energy_of_a_particle_that_could_give_the_kick": {"about": "By the kinematics of one elastic head-on collision, from the r²SCAN threshold. They hold only for one direct hit from behind the atom, as by an electron that has crossed a thin foil, and aren't thresholds for a plasma's ions.", "an_ion_eV": {"He": 4.94, "Ne": 17.5, "Ar": 33.0, "Kr": 67.5, "Xe": 105.0}, "an_electron_keV": 1.46}, "tests_of_the_method": {"The frozen removal energy in r²SCAN on a shifted 4×4 mesh": {"eV": 3.13, "difference_eV": -0.02, "difference_%": -0.6}}, "structure": {"about": "In Å, with atoms counted from 0.", "cell": [[10.428, 0.0, 0.0], [-3.792, 8.044, 0.0], [0.0, 0.0, 23.9]], "symbols": ["Mo", "Mo", "Mo", "Mo", "Mo", "Mo", "Mo", "Mo", "Mo", "Mo", "Mo", "Mo", "Mo", "Mo", "Mo", "Mo", "Mo", "Mo", "Mo", "Mo", "Mo", "Mo", "Mo", "Mo", "Mo", "Mo", "Mo", "Mo", "Mo", "Mo", "Mo", "Mo", "Mo", "Mo", "Mo", "Mo", "Mo", "Mo", "Mo", "Mo", "Mo", "Mo", "Mo", "Mo", "Mo", "Mo", "Mo", "Mo", "Mo", "Mo", "Mo", "Mo", "Mo", "Mo", "Mo", "Mo", "Mo", "Mo", "Mo", "Mo", "H"], "positions": [[-0.474, 4.692, 2.0], [0.0, 7.373, 2.0], [1.422, 0.67, 2.0], [1.896, 3.352, 2.0], [2.37, 6.033, 2.0], [4.266, 2.011, 2.0], [4.74, 4.692, 2.0], [5.214, 7.373, 2.0], [6.636, 0.67, 2.0], [7.11, 3.352, 2.0], [-2.844, 6.033, 2.0], [-0.948, 2.011, 2.0], [0.948, 5.362, 4.223], [5.214, 0.0, 4.223], [2.844, 1.341, 4.223], [3.318, 4.022, 4.223], [3.792, 6.703, 4.223], [5.688, 2.681, 4.223], [6.162, 5.362, 4.223], [0.0, 0.0, 4.223], [8.058, 1.341, 4.223], [-1.896, 4.022, 4.223], [-1.422, 6.703, 4.223], [0.474, 2.681, 4.223], [2.369, 6.034, 6.45], [6.636, 0.668, 6.449], [4.268, 2.011, 6.447], [4.739, 4.693, 6.445], [5.214, 7.374, 6.45], [7.109, 3.351, 6.447], [-2.844, 6.034, 6.445], [1.422, 0.67, 6.447], [-0.948, 2.01, 6.449], [-0.473, 4.692, 6.447], [0.0, 7.374, 6.447], [1.896, 3.353, 6.445], [3.793, 6.701, 8.7], [8.056, 1.342, 8.699], [5.686, 2.685, 8.681], [6.167, 5.361, 8.69], [0.008, -0.004, 8.687], [-1.896, 4.025, 8.688], [-1.42, 6.704, 8.686], [2.843, 1.344, 8.688], [0.473, 2.68, 8.689], [0.946, 5.354, 8.687], [5.214, 0.003, 8.699], [3.315, 4.017, 8.691], [5.221, 7.347, 10.823], [-0.957, 2.023, 10.789], [7.114, 3.348, 10.811], [-2.851, 6.039, 10.807], [1.408, 0.66, 10.794], [-0.456, 4.702, 10.795], [-0.002, 7.382, 10.793], [4.268, 2.009, 10.812], [1.897, 3.352, 10.807], [2.385, 6.017, 10.824], [6.626, 0.694, 10.817], [4.758, 4.648, 10.8], [7.3, -0.739, 11.929]], "held_atoms": [0, 1, 2, 3, 4, 5, 6, 7, 8, 9, 10, 11, 12, 13, 14, 15, 16, 17, 18, 19, 20, 21, 22, 23], "kicked_atoms": [60], "direction_of_the_kick": [0, 0, 1], "moves_of_over_0.2_Å_by_the_end_of_the_trial_at_3.258_eV": {"H 60": [-0.14, 0.26, 2.7]}}, "run_times": ["r²SCAN relaxation in VASP (61 atoms): 864 s on 32 vCPUs (Intel Xeon).", "single point in VASP (r²SCAN), 6 runs (60 to 61 atoms): 172 to 705 s each on 32 vCPUs (AMD EPYC).", "single points of a free atom or molecule in VASP, in several spin states (r²SCAN) (1 atoms): 19 s on 16 vCPUs (Intel Xeon).", "a leg of a r²SCAN trajectory in VASP, 4 runs (61 atoms): 2,032 to 4,626 s each on 32 vCPUs (AMD EPYC, Intel Xeon).", "single points in VASP (r²SCAN, r²SCAN+rVV10, PBEsol, RPBE), 2 runs (60 to 61 atoms): 265 to 336 s each on 32 vCPUs (AMD EPYC).", "single points of a free atom or molecule in VASP, in several spin states (r²SCAN, r²SCAN+rVV10, PBEsol, RPBE) (1 atoms): 44 s on 16 vCPUs (Intel Xeon).", "r²SCAN single point in VASP, with Bader's charges by critic2 (61 atoms): 200 s on 32 vCPUs (AMD EPYC)."]}